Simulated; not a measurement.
{"formula": "Pd3Au2Al2", "space_group": "C2/m", "property": "electric field gradients and quadrupole couplings", "method": {"name": "r²SCAN", "program": "our DFT code", "known_error": "These runs use's own PAW data, which differ from the ground state's."}, "notes": ["The gradients are for atoms at rest. Vzz is the tensor's principal value of largest size. A coupling is the size of eQVzz/h, for the isotope's tabulated quadrupole moment Q (Stone, IAEA, INDC(NDS)-0833, 2021). A site's number counts its element's sites in the structure's order.", "Spin–orbit coupling is left out, which can move the gradients at and beside Au. In our tests it moved some heavy elements' by next to nothing, and Bi's in Bi₂Se₃ by over half."], "caution": "Some of these results are doubtful; see the notes after them.", "structure": {"cell": {"a": 8.822, "b": 3.854, "c": 6.603, "beta": 104.42}, "sites": [["Pd", "2a", 0, 0, 0], ["Pd", "4i", 0.1317, 0, 0.4308], ["Au", "4i", 0.3866, 0, 0.2376], ["Al", "4i", 0.3191, 0, 0.8028]], "relaxed_in": "r²SCAN", "starting_structure": "a calculated one from the Alexandria database"}, "values": {"sites": {"Pd1": {"Vzz_1e21_V_per_m2": -8.14, "asymmetry": 0.42, "isotope": "105Pd", "quadrupole_coupling_size_MHz": 130, "highest_NQR_line_MHz": 37.8}, "Pd2": {"Vzz_1e21_V_per_m2": -3.24, "asymmetry": 0.68, "isotope": "105Pd", "quadrupole_coupling_size_MHz": 51.7, "highest_NQR_line_MHz": 14.4}, "Au": {"Vzz_1e21_V_per_m2": 14.8, "asymmetry": 0.79, "Vzz_axis": "at 61° to its shortest bond (to Al)", "isotope": "197Au", "quadrupole_coupling_size_MHz": 195, "highest_NQR_line_MHz": 107}, "Al": {"Vzz_1e21_V_per_m2": 1.78, "asymmetry": 0.29, "isotope": "27Al", "quadrupole_coupling_size_MHz": 6.32, "highest_NQR_line_MHz": 1.87}}}, "ground_state": {"method": "r²SCAN", "program": "our DFT code", "energy_above_hull_meV_per_atom": 77, "magnetic_order": "none"}, "notes_on_the_results": {"notes": ["By Löwdin's projections in our DFT code, Au's d orbitals hold 9.63 electrons, and dxy + dx²−y² − (dxz + dyz)/2 − dz² is −0.02, with z along the axis of Vzz. These counts move charge from anions to cations, so they compare only between sites with like neighbours, and to about 0.03 electron. A positive imbalance makes Vzz more positive, but uneven p orbitals, which aren't counted, often outweigh it.", "The gradient at Pd1 and Pd2 is what is left of large parts that cancel. In our repeats of gradients over 0.3 × 10²¹ V/m² that passed our other checks, our DFT code's and VASP's sizes differed by over a quarter at 3 of 36 sites of Pd.", "The gradient at Au is less sure than the known error says. Those of linear gold(I) were 11 to 38% too small, and those of square-planar gold(III) up to 1.9 mm/s off, most of all where the measured one is near zero.", "At Pd1, Pd2 and Al, a coarser mesh of k-points may change the gradient by up to a quarter, or by 0.04 × 10²¹ V/m² where it is small."]}, "run_times": {"this_property": ["Our DFT code, r²SCAN single point with electric field gradients (7 atoms, 3,750 k-points): 37 s on 16 vCPUs (Intel Xeon).", "Our DFT code, r²SCAN single point with electric field gradients on a coarser k-mesh as a check (7 atoms, 1,728 k-points): 93 s on 4 vCPUs (Intel Xeon).", "Our DFT code, r²SCAN single point (7 atoms, 810 k-points): 33 s on 4 vCPUs (AMD EPYC).", "Together these used 18 vCPU-minutes."]}}